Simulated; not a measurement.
{"formula": "C15H12Br2O3", "space_group": "P-1", "property": "relaxed structure and formation energy", "method": {"name": "r²SCAN+rVV10", "program": "dft", "known_error": "On molecular and organic crystals with hydrogen in our tests, none with a Hubbard U, it put 14 formation energies 0.1 eV per atom below their measured enthalpies, and made volumes 5% too small, on average. Its competing phases and elements may have used any of our builds. Put on one zero, their energies agreed within 0.13 meV per atom in nine of ten, but about one magnetic run in fifty ended in another state."}, "notes": ["The hull is built from a list of measured and predicted phases of these elements, in the same method. Most of those were relaxed by a learned potential and then loosely by DFT, which in a few left the potential's cell as it was.", "The formation energy leaves out zero-point energy, which matters with so much hydrogen.", "The cohesive energy is relative to free atoms, and not to free molecules.", "An organic compound can lie far above the hull and still keep, since its bonds change only over high barriers.", "The groups are judged by their atoms' distances, and leave out bonds to metals.", "A label such as C1 counts that element's sites, in the structure's order.", "The formation energy is relative to graphite, H₂ molecules, O₂ molecules and solid Br₂.", "Our list of phases has no other structure of this formula, so none was compared.", "In a crystal of molecules, the gap in r²SCAN+rVV10 was typically 35 to 45% narrower than by G₀W₀ in our tests."], "structure": {"cell": {"a": 7.003, "b": 9.941, "c": 10.578, "alpha": 84.81, "beta": 82.04, "gamma": 70.24}, "sites": [["C", "2i", 0.0706, 0.3641, 0.3375], ["C", "2i", 0.0834, 0.2365, 0.4044], ["C", "2i", 0.182, 0.1285, 0.7892], ["C", "2i", 0.1823, 0.4493, 0.3656], ["C", "2i", 0.1915, 0.0983, 0.9191], ["C", "2i", 0.2065, 0.1901, 0.5041], ["C", "2i", 0.2163, 0.0271, 0.1792], ["C", "2i", 0.2335, 0.0454, 0.5646], ["C", "2i", 0.2588, 0.0198, 0.7021], ["C", "2i", 0.2842, 0.958, 0.965], ["C", "2i", 0.2984, 0.6477, 0.311], ["C", "2i", 0.3006, 0.4041, 0.4672], ["C", "2i", 0.3113, 0.2768, 0.536], ["C", "2i", 0.3497, 0.8787, 0.7479], ["C", "2i", 0.3644, 0.8495, 0.8765], ["H", "2i", -0.0048, 0.1721, 0.3831], ["H", "2i", 0.0518, 0.0737, 0.1757], ["H", "2i", 0.1085, 0.238, 0.7565], ["H", "2i", 0.1279, 0.1842, 0.9846], ["H", "2i", 0.2478, 0.9743, 0.2724], ["H", "2i", 0.2573, 0.696, 0.4041], ["H", "2i", 0.2861, 0.111, 0.161], ["H", "2i", 0.2763, 0.7305, 0.2348], ["H", "2i", 0.3825, 0.47, 0.4933], ["H", "2i", 0.4091, 0.7938, 0.6811], ["H", "2i", 0.4083, 0.2421, 0.6122], ["H", "2i", 0.4577, 0.5777, 0.3008], ["O", "2i", 0.1671, 0.5694, 0.2932], ["O", "2i", 0.2347, 0.9477, 0.5005], ["O", "2i", 0.3041, 0.9187, 0.0881], ["Br", "2i", 0.1006, 0.5731, 0.7951], ["Br", "2i", 0.5013, 0.6608, 0.9373]], "relaxed_in": "r²SCAN+rVV10", "before_relaxation": {"source": "a measured one from the Crystallography Open Database", "space_group": "P-1", "cell": {"a": 7.201, "b": 10.024, "c": 10.696, "alpha": 84.21, "beta": 81.72, "gamma": 70.24}, "sites": [["C", "2i", 0.0731, 0.366, 0.3385], ["C", "2i", 0.0841, 0.239, 0.4057], ["C", "2i", 0.1799, 0.1292, 0.7868], ["C", "2i", 0.1852, 0.4484, 0.3641], ["C", "2i", 0.1914, 0.0991, 0.9157], ["C", "2i", 0.2064, 0.1913, 0.503], ["C", "2i", 0.2212, 0.0274, 0.1744], ["C", "2i", 0.2304, 0.0469, 0.5647], ["C", "2i", 0.2539, 0.0214, 0.7017], ["C", "2i", 0.2822, 0.96, 0.9617], ["C", "2i", 0.3002, 0.6451, 0.306], ["C", "2i", 0.3036, 0.4015, 0.4625], ["C", "2i", 0.3133, 0.2745, 0.5316], ["C", "2i", 0.343, 0.8814, 0.7479], ["C", "2i", 0.3585, 0.8526, 0.8754], ["H", "2i", 0.0088, 0.1839, 0.386], ["H", "2i", 0.0778, 0.0696, 0.1703], ["H", "2i", 0.1209, 0.2244, 0.7561], ["H", "2i", 0.1374, 0.1733, 0.9726], ["H", "2i", 0.245, 0.9848, 0.2597], ["H", "2i", 0.2659, 0.6845, 0.3897], ["H", "2i", 0.2836, 0.1013, 0.155], ["H", "2i", 0.2861, 0.7225, 0.2405], ["H", "2i", 0.3785, 0.4567, 0.4825], ["H", "2i", 0.3926, 0.8066, 0.6914], ["H", "2i", 0.3935, 0.2444, 0.599], ["H", "2i", 0.4378, 0.5806, 0.298], ["O", "2i", 0.17, 0.5688, 0.2908], ["O", "2i", 0.231, 0.9508, 0.5025], ["O", "2i", 0.3045, 0.9202, 0.0843], ["Br", "2i", 0.0944, 0.5705, 0.7913], ["Br", "2i", 0.4915, 0.6654, 0.9356]]}}, "values": {"formation_energy_eV_per_atom": -0.146, "energy_above_hull_meV_per_atom": 256, "cohesive_energy_eV_per_atom": 5.0, "band_gap_eV": 2.94, "gap_is_direct": true, "least_direct_gap_eV": 2.94, "density_g_per_cm3": 1.94, "volume_Å3_per_atom": 10.71, "magnetic_order": "none", "covalent_groups_of_non_metals_per_formula_unit": {"C15H12Br2O3": 1}, "dimensions_of_bonding": 0, "is_polar": false, "nearest_neighbours_Å": {"C–H": 1.08, "C–O": 1.23, "C–C": 1.38, "C–Br": 1.89}, "neighbours": {"C1 and C15": "2 C at 1.38 to 1.41 Å (121° apart) and 1 Br at 1.89 to 1.90 Å", "C2, C3, C5, C12, C13 and C14": "1 H at 1.08 Å and 2 C at 1.38 to 1.40 Å (C–C–C 120 to 121°)", "C4, C8 and C10": "1 O at 1.23 to 1.34 Å and 2 C at 1.40 to 1.48 Å", "C6 and C9": "3 C at 1.39 to 1.48 Å", "C7 and C11": "3 H at 1.09 Å and 1 O at 1.43 Å", "H1, H2, H3, H4, H5, H6, H7, H8, H9, H10, H11 and H12": "1 C at 1.08 to 1.09 Å", "O1 and O3": "2 C at 1.34 to 1.43 Å (117 to 118° apart)", "O2": "1 C at 1.23 Å", "Br1 and Br2": "1 C at 1.89 to 1.90 Å"}, "lowest_mixture_of_other_formulas": [{"formula": "C", "share_of_atoms": 0.438}, {"formula": "(H3O)Br", "space_group": "R3m", "share_of_atoms": 0.234, "formation_energy_eV_per_atom": -0.827, "structure_is_from": "the Materials Project"}, {"formula": "(H3O)Br·2H2O", "space_group": "Cc", "share_of_atoms": 0.172, "formation_energy_eV_per_atom": -0.978, "structure_is_from": "the Materials Project"}, {"formula": "CH4", "space_group": "I-43m", "share_of_atoms": 0.156, "formation_energy_eV_per_atom": -0.258, "structure_is_from": "the Materials Project"}], "energy_above_that_mixture_meV_per_atom": 256}, "measured": ["Measured at 180 K: a = 7.201 Å, b = 10.024 Å, c = 10.696 Å, α = 84.21°, β = 81.72° and γ = 70.24° (Vaz et al., CrystEngComm, 2017; COD 7227878). The relaxed volume is 4.5% smaller. In the measured cell, the relaxed fractional coordinates put every atom but H within 0.08 Å of its measured place, and every H within 0.20 Å. A measured place of H is often rough, above all where it was found with X-rays, which hardly see H and put it too near the atom that it is bonded to."], "notes_on_the_results": {"notes": ["DFT reaches this structure both by itself and after a learned potential has taken the relaxation's first steps. No distortion of lower symmetry was looked for, except any that an order of spins or orbitals brings, so the crystal may be unstable against one.", "The strongest bonds, judged by their lengths, form separate C₁₅H₁₂O₃Br₂ groups, and the shortest contact between those is H–H at 1.96 Å. Between atoms other than H it is O–O at 3.10 Å.", "No moments survive from a start with parallel spins.", "The band gap is direct, at the zone-boundary point k = (0.5, 0, 0). Here k is in the reciprocal axes of the conventional cell."]}, "run_times": {"relaxation_and_ground_state": ["The learned potential PET-MAD, first guess at the structure, which DFT may not use (64 atoms): 51 s on 4 vCPUs (Intel Xeon).", "r²SCAN+rVV10 single point, 2 runs (64 atoms, spin-polarised): 17 s (12 k-points) and 23 s (18 k-points) on 16 vCPUs (AMD EPYC).", "r²SCAN+rVV10 relaxation, 5 runs (64 atoms): from 12 s (18 k-points, 2 steps) to 37 s (12 k-points, 15 steps) on 16 vCPUs (AMD EPYC), summing to 2.3 min.", "r²SCAN+rVV10 single point with band energies, 3 runs (64 atoms, 18 k-points): from 16 s (bands at 40 k-points) to 31 s (bands at 96 k-points) on 16 vCPUs (AMD EPYC), summing to 65 s.", "Together these used 68 vCPU-minutes."]}}